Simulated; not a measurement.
{"formula": "Pd2RhSe2", "space_group": "Ibam", "property": "optical response and colour of a metal", "method": {"name": "r²SCAN", "program": "dft", "known_error": "In our tests on 21 metals, its reflectance near 633 nm missed the measured one by 4 percentage points in the median, but by 19 to 28 in copper, TiN and AuAl₂, and in an earlier test by 38 in VN."}, "notes": ["The spectrum is that of independent particles, without local fields or spin–orbit coupling. The free electrons' damping isn't calculated, but taken as 0.1 eV. The transitions between bands are smeared by 0.1 eV, and their lifetimes, which would smooth peaks and dips, are left out.", "A reflectance is a flat surface's at normal incidence, and the colour is that of its mirror reflection in daylight. They and ε are means over polarisations. The film is free-standing and has that mean ε, and the sunlight is AM1.5G. The sphere is far smaller than the wavelength, and a value for a range is a mean over photon energy.", "The lowest plasmon is taken as the first energy at which ε₁ rises through zero with an ε₂ under 2, or under 5 if that zero is sharp. The strongest peak of energy loss can lie far higher. Over 8 eV ε₁ often grazes zero, so the plasmon can be many eV wide, and another zero could have counted. Its energy hasn't been tested against measurement."], "values": {"unscreened_plasma_energy_of_free_electrons_eV": 3.34, "least_unscreened_plasma_energy_over_polarisations_eV": 3.24, "polarisation_of_plasmon_and_onset": "none, as they are those of the mean ε", "lowest_plasmon_eV": 19.1, "interband_onset_eV": null, "reflectance_percent": {"450 nm": 54, "550 nm": 57, "633 nm": 57, "650 nm": 57}, "permittivity_at_633_nm": {"ε1": 0.46, "ε2": 23}, "interband_ε2": {"0.5 eV": 40, "0.75 eV": 41, "1 eV": 32, "1.25 eV": 28, "1.5 eV": 26, "2 eV": 23, "3 eV": 13, "5 eV": 5.3}, "colour_CIELAB": {"L*": 80, "a*": -1, "b*": 3, "C*": 3}, "sunlight_absorbed_by_an_opaque_piece_percent": 42, "daylight_through_a_10_nm_film_percent": 21, "width_of_hyperbolic_range_eV": 0.0, "absorption_of_a_small_sphere_in_water_um2_per_um3": {"400 to 700 nm": 16, "700 to 1350 nm": 4.6}, "mean_interband_ε2_from_800_to_2500_nm": 33}, "structure": {"cell": {"a": 6.136, "b": 10.426, "c": 5.332}, "sites": [["Pd", "8j", 0.1235, 0.3858, 0], ["Rh", "4a", 0, 0, 0.25], ["Se", "8j", 0.2259, 0.1449, 0]], "relaxed_in": "r²SCAN", "starting_structure": "a calculated one from the Alexandria database"}, "ground_state": {"method": "r²SCAN", "program": "dft", "energy_above_hull_meV_per_atom": 31, "magnetic_order": "none"}, "notes_on_the_results": {"notes": ["The free electrons' plasma energy is 3.34 eV (3.2 along a, 3.3 along b and 3.4 along c). The mean ε₁ first rises through zero at 0.59 eV, but with an ε₂ of 44 that is too damped to count as a plasmon. The lowest zero that is sharp, or has little loss, is the plasmon at 19.10 eV.", "The mean ε₂ of the transitions between bands is already over 1 at 0.3 eV, the lowest energy that is looked at, so no onset is given. A clear window, in which it stays under 1 just above the plasmon, is looked for only where the plasmon lies under 5 eV.", "At 633 nm, by axis, ε is 3.6 + 23i along a, −5.7 + 17i along b and 3.5 + 30i along c. Depending on the polarisation, it reflects 54% along a, 59% along b and 58% along c, a contrast of 5 points.", "Between 0.5 and 5 eV, a small sphere of it in water absorbs with its most prominent peak at 4.12 eV, where its cross-section for each volume is 68 μm² per μm³ and ε is −1.5 + 5.1i for the polarisation that absorbs most. The sphere's plasmon needs ε₁ near −3.5 and a small ε₂.", "From 0.80 eV to 2.31 eV, ε₁ is negative for one polarisation and positive for another, and that is the widest of several such stretches. But to count as hyperbolic it has to be larger in size than ε₂ in both, and no such range is 0.05 eV wide. Within that stretch it comes nearest at 1.80 eV, where ε is 2.7 + 27i along a, −8.0 + 21i along b and 9.6 + 25i along c."]}, "run_times": {"this_property": ["r²SCAN single point with independent-particle optics (10 atoms, 384 k-points, 168 bands, k·p interpolation between the k-points): 3.9 min on 4 vCPUs (AMD EPYC)."]}}